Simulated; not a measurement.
{"defect": "W in place of Hf", "place": "1.1 Å into the monoclinic HfO₂ from interface 2, monoclinic HfO₂(001) over amorphous SiO₂", "stack": "monoclinic HfO₂(001) on amorphous SiO₂", "series": ["an impurity on one Hf site of monoclinic HfO₂ (at atom Hf4) in a stack of monoclinic HfO₂(001) on amorphous SiO₂, by its element"], "model": "The clean cell has 267 atoms and is 11.5 × 11.6 Å in the plane. It repeats 13 Å of monoclinic HfO₂ and 14 Å of amorphous SiO₂, with no vacuum. The periodic stack has 13 Å of monoclinic HfO₂(001), at its own lattice, and 14 Å of amorphous SiO₂, with two abrupt interfaces and no hydrogen. The glass was melted and quenched between the crystal's faces, with springs to keep the crystal whole, on the learned potential NEP89, and then annealed on the learned potential PET-MAD, while a restraint kept the layers from polarising along the normal. This one was chosen from 8 that r²SCAN relaxed, by their energies, gaps, built-in fields and odd coordinations. r²SCAN aged it by keeping whichever of 377 local disturbances lowered it, and relaxed its atoms and its period. It is one model of many possible local structures.", "method": "Plane-wave PAW DFT in our DFT code, with waves that fade out about a cutoff of 510 eV and end at 561, the one k-point (¼, ¼, ¼) and 0.01 eV of Gaussian smearing. The meta-GGA r²SCAN and the screened hybrid HSE06 each relaxed all the atoms, at a fixed lattice. The learned potential PET-MAD, which knows no charge, relaxed 42 starts near this site and proposed 12 forms. Rough neutral single points, and then the relaxed states' orbitals, suggested which charges could be stable with the Fermi level between about -0.6 and 6.9 eV on HSE06's scale below. No charge past ±4 was tried, nor past ±2 in a cell that differs from the clean one only by an O atom or an added H. r²SCAN relaxed the likeliest forms, and some that were built by rule, with the charge +4, +3, +2, +1, 0, −1, −2, −3 or −4. In each charge that it held, it also relaxed any new form among the lowest two that another learned potential found from those forms and 32 or more distortions. That search had two rounds, whose starts and forms are counted together, repeats included. The second had more and other distortions, and handed up to twice as many forms to r²SCAN. HSE06 relaxed the lowest of them and further starts, with the charge +2, +1, 0, −1, −2, −3 or −4. Each charge's lowest state was then solved again, in every functional, with a free spin and a search for lower electronic states. A charge counts only if it stays at the defect. Its periodic images are removed by this study's own solution of Komsa and Pasquarello's model, with a Gaussian charge and a fitted dipole between layers of calculated permittivity, lined up at the far atoms. As a check, HSE06 relaxed each state again in a cell of twice the area, without that search. A layer's band edges are calculated apart, in the same functional on a k-mesh, and lined up by the potential at its inner atoms. They are the bulk material's, and lack a thin layer's confinement, though a monolayer's are those of the lone sheet. A crystal's have r²SCAN's shift from spin–orbit coupling, which nothing else has, and a glass's lie in the tails of its bands. No energy has vibrations or temperature.", "known_errors": "Against 10 measured levels of dangling bonds at Si and SiC under SiO₂, HSE06 was 0.58 eV off on average (28% of the gap). That failed our check, as it did no better between like cases than predicting no change. On Si its +1/0 levels were on average 0.31 eV too low (28%), and its 0/−1 levels 0.13 eV too high (12%). On SiC those of a C adatom over a second-layer C, which may not be the measured centre, were 2.01 eV too high (62%). Against 46 measured levels of main-group defects in bulk crystals, placed in the middle of such stacks' channels, HSE06 gave a value for 43, and was 0.13 eV off on average (7% of the gap). That missed our marks, but beat predicting no change between like cases. Against 24 measured levels of transition metals placed likewise, HSE06 was 0.18 eV off on average (13% of the gap). That passed our check. Against 9 measured levels in insulators, which are less surely assigned, HSE06 gave a value for 7, and was 0.54 eV off on average (8% of the insulator's calculated gap), mostly too low. That missed our marks, but beat predicting no change between like cases. Against 36 measured valence offsets at insulators, HSE06 was 0.73 eV off on average (36% of their size), mostly too low. That missed our marks, but beat predicting no change between like cases. HSE06's isotropic hyperfine couplings were a median of 22% from 9 measured ones. That missed our marks, but beat predicting no change between like cases. This stack's HSE06 barrier for holes from monoclinic HfO₂ into amorphous SiO₂, as a mean over its interfaces, is 0.44 eV (43%) under the median of 2 laboratories' measurements. A 4×4 k-mesh moved r²SCAN's formation energies of seven defects by up to 0.03 eV (about 1%) in a stack on Si that is 12 Å wide, and a Si vacancy's by 0.18 eV (about 5%) in one of 11 Å. The search for forms had one round unless the method says two, and it can miss a lower one, above all in a glass. After one round, a harder search put some charge over 0.1 eV lower in r²SCAN in 18 of 70 random defects, by 0.55 eV on average (19% of those formation energies) and up to 1.3. After two, a third round did so in 8 of 50 others, by 0.47 eV on average (23% of those formation energies) and up to 1.0. A state with fewer than two unpaired electrons had our DFT code's light search for lower electronic states, and its standard one lowered none of 180 such states. In 139 defects, VASP's r²SCAN levels on the same structures differed by 0.02 eV on average (0.8% of the first layer's HSE06 gap).", "notes": ["In HSE06 these atoms have left their sites in the clean stack, by up to 2.8 Å: in charge −2, O203; in charge −3, O131 and O203. The energies and levels of such a charge include that rearrangement.", "At a level outside the gap of monoclinic HfO₂, one of the two charges would in time give its carrier to those bands. It stays at the defect here, since this thin cell's gap is wider or its own atoms hold it."], "conventions": "Edges, levels and orbitals count from each functional's own valence edge of monoclinic HfO₂, where that layer comes nearest to the defect. A formation energy has the Fermi level there, and exchanges atoms with bcc W and hcp Hf. A solid element has its r²SCAN structure, a dense k-mesh, and no spin unless it's Cr, Mn, Fe, Co or Ni. A hybrid's energy for a metal is a doubtful zero, as the program often warned there of an unstable state, and its search lowered Co and Ni by 0.1 to 0.3 eV an atom. Atoms keep their numbers in the clean stack. The near atoms' places count from the defect's centre, with z across the layers. Each is at its periodic image nearest that, so a bond may cross the cell's edge. An IAO charge is an atom's charge in our DFT code's intrinsic atomic orbitals. A distortion includes any shift of whole layers against each other, which so small a cell can exaggerate.", "the_site_in_the_clean_stack_in_HSE06": {"atoms": [{"atom": "Hf4", "bonds_angstrom": ["O 1.932", "O 1.947", "O 2.048", "O 2.155", "O 2.272", "O 2.478", "O 2.699"], "iao_charge": 1.6}]}, "band_edges_eV": {"HSE06": {"monoclinic HfO₂": {"valence": 0.0, "conduction": 5.68}, "amorphous SiO₂": {"valence": -0.61, "conduction": 6.86}}, "HISS": {"monoclinic HfO₂": {"valence": 0.0, "conduction": 6.51}, "amorphous SiO₂": {"valence": -0.67, "conduction": 7.87}}, "TASK": {"monoclinic HfO₂": {"valence": 0.0, "conduction": 5.51}, "amorphous SiO₂": {"valence": -0.54, "conduction": 7.96}}, "r²SCAN": {"monoclinic HfO₂": {"valence": 0.0, "conduction": 4.58}, "amorphous SiO₂": {"valence": -0.5, "conduction": 5.86}}, "G₀W₀ from HSE06, in the bulk crystal, on HSE06's scale, with no like correction to the defect's levels": {"known_error": "G₀W₀'s edges aren't shown to be better than the hybrids'. It has no vertex terms or vibrations, its gap of Si is 1.41 eV, or 26% over the 1.12 measured at room temperature, and a start from r²SCAN made seven crystals' gaps 6 to 15% narrower.", "monoclinic HfO₂": {"valence": -0.84, "conduction": 5.76}}}, "lowest held charges as the Fermi level rises through the gap of monoclinic HfO₂": {"HSE06": ["+2", "+1", "0", "−1", "−2"], "HISS": ["+2", "+1", "0", "−1", "−2", "−3"], "TASK": ["+2", "+1", "0", "−1", "−3"], "r²SCAN": ["+2", "+1", "0", "−2"]}, "charge_transition_levels": [{"charges": "+2/+1", "eV": {"HSE06": 3.1, "HISS": 3.41, "TASK": 3.26, "r²SCAN": 2.48}, "against monoclinic HfO₂": {"in the gap": ["HSE06", "HISS", "TASK", "r²SCAN"]}, "in_HSE06": {"both_charges_can_be_the_lowest": true, "mass_weighted_distortion_angstrom_root_u": 8.0, "note": "The two charges differ in their bonds, so the distortion and any relaxation energy include that rebonding, which may have a barrier.", "from the edges of monoclinic HfO₂, eV": {"over_valence": 3.1, "under_conduction": 2.58}, "from the edges of amorphous SiO₂, eV": {"over_valence": 3.71, "under_conduction": 3.76}, "at the fixed atoms of charge +2": {"vertical_level_eV": 4.4, "relaxation_energy_eV": 1.3}, "at the fixed atoms of charge +1": {"vertical_level_eV": 1.88, "relaxation_energy_eV": 1.22}, "eV in a cell of twice the area": 3.16}}, {"charges": "+1/0", "eV": {"HSE06": 3.76, "HISS": 4.21, "TASK": 3.3, "r²SCAN": 3.08}, "against monoclinic HfO₂": {"in the gap": ["HSE06", "HISS", "TASK", "r²SCAN"]}, "in_HSE06": {"both_charges_can_be_the_lowest": true, "mass_weighted_distortion_angstrom_root_u": 2.2, "from the edges of monoclinic HfO₂, eV": {"over_valence": 3.76, "under_conduction": 1.93}, "from the edges of amorphous SiO₂, eV": {"over_valence": 4.36, "under_conduction": 3.11}, "at the fixed atoms of charge +1": {"vertical_level_eV": 4.77, "relaxation_energy_eV": 1.02}, "at the fixed atoms of charge 0": {"vertical_level_eV": 2.75, "relaxation_energy_eV": 1.0}, "eV in a cell of twice the area": 3.77}}, {"charges": "0/−1", "eV": {"HSE06": 5.13, "HISS": 5.75, "TASK": 4.25, "r²SCAN": 4.41}, "against monoclinic HfO₂": {"in the gap": ["HSE06", "HISS", "TASK", "r²SCAN"]}, "in_HSE06": {"both_charges_can_be_the_lowest": true, "mass_weighted_distortion_angstrom_root_u": 5.4, "note": "The two charges differ in their bonds, so the distortion and any relaxation energy include that rebonding, which may have a barrier.", "from the edges of monoclinic HfO₂, eV": {"over_valence": 5.13, "under_conduction": 0.55}, "from the edges of amorphous SiO₂, eV": {"over_valence": 5.74, "under_conduction": 1.74}, "at the fixed atoms of charge −1": {"vertical_level_eV": 3.89, "relaxation_energy_eV": 1.24}, "eV in a cell of twice the area": 5.11}}, {"charges": "0/−2", "eV": {"HSE06": 5.26, "HISS": 6.05, "TASK": 4.82, "r²SCAN": 4.39}, "against monoclinic HfO₂": {"in the gap": ["HSE06", "HISS", "TASK", "r²SCAN"]}}, {"charges": "−1/−2", "eV": {"HSE06": 5.4, "HISS": 6.35, "TASK": 5.38, "r²SCAN": 4.37}, "against monoclinic HfO₂": {"in the gap": ["HSE06", "HISS", "TASK", "r²SCAN"]}, "in_HSE06": {"both_charges_can_be_the_lowest": true, "mass_weighted_distortion_angstrom_root_u": 18.3, "note": "The two charges differ in their bonds, so the distortion and any relaxation energy include that rebonding, which may have a barrier.", "from the edges of monoclinic HfO₂, eV": {"over_valence": 5.4, "under_conduction": 0.28}, "from the edges of amorphous SiO₂, eV": {"over_valence": 6.01, "under_conduction": 1.46}, "at the fixed atoms of charge −2": {"vertical_level_eV": 3.4, "relaxation_energy_eV": 2.0}, "eV in a cell of twice the area": 5.37}}, {"charges": "−2/−3", "eV": {"HSE06": 5.74, "HISS": 6.4, "TASK": 5.19, "r²SCAN": 4.99}, "against monoclinic HfO₂": {"over the conduction edge": ["HSE06", "r²SCAN"], "in the gap": ["HISS", "TASK"]}, "in_HSE06": {"both_charges_can_be_the_lowest": true, "mass_weighted_distortion_angstrom_root_u": 2.7, "from the edges of monoclinic HfO₂, eV": {"over_valence": 5.74, "under_conduction": -0.06}, "from the edges of amorphous SiO₂, eV": {"over_valence": 6.35, "under_conduction": 1.12}, "at the fixed atoms of charge −3": {"vertical_level_eV": 4.59, "relaxation_energy_eV": 1.15}, "eV in a cell of twice the area": 5.69}}], "U = E(q+1) + E(q−1) − 2E(q), in eV, by q": {"+1": {"HSE06": 0.65, "HISS": 0.8, "TASK": 0.04, "r²SCAN": 0.6}, "0": {"HSE06": 1.37, "HISS": 1.54, "TASK": 0.95, "r²SCAN": 1.33}, "−1": {"HSE06": 0.28, "HISS": 0.6, "TASK": 1.13, "r²SCAN": -0.04}, "−2": {"HSE06": 0.34, "HISS": 0.05, "TASK": -0.2, "r²SCAN": 0.62}}, "charge_states": [{"charge": "+2", "formation_energy_eV": {"HSE06": -0.52, "HISS": -1.3, "r²SCAN": 0.83}, "in_HSE06": {"net_spin_moment_mu_B": 0, "atoms": [{"atom": "W268", "bonds_angstrom": {"O131": 1.754, "O126": 1.82, "O203": 1.839, "O120": 1.972, "O209": 2.053, "O137": 2.294}, "iao_charge": 2.08}], "new_bonds_angstrom": {"O120–W268": 1.97, "O126–W268": 1.82, "O131–W268": 1.75, "O137–W268": 2.29, "O203–W268": 1.84, "O209–W268": 2.05}, "largest_move_of_a_host_atom_angstrom": {"within 5 Å": 0.37, "beyond": 0.15}, "localised_orbitals": [{"eV": 3.9, "spin": "both", "filling": 0.0, "share_on_the_near_atoms": 0.94, "largest_shares": {"W268": 0.55, "O131": 0.11, "O203": 0.09}}, {"eV": 4.07, "spin": "both", "filling": 0.0, "share_on_the_near_atoms": 0.93, "largest_shares": {"W268": 0.54, "O126": 0.1, "O203": 0.08}}, {"eV": 4.12, "spin": "both", "filling": 0.0, "share_on_the_near_atoms": 0.92, "largest_shares": {"W268": 0.5, "O126": 0.13, "O131": 0.12}}], "included_correction_for_periodic_images_eV": 0.22, "near_atoms_angstrom": {"W268": [0.34, 0.11, -0.23], "O126": [0.35, -1.53, 0.55], "O120": [0.01, 1.34, 1.27], "O137": [-1.9, -0.02, -0.74], "O203": [0.25, -0.49, -1.97], "O131": [2.06, 0.41, -0.38], "O209": [-0.33, 1.86, -1.09], "O101": [-1.74, -0.59, 1.9], "Si180": [-1.89, 1.42, -1.52], "Hf10": [-3.15, -1.21, 0.55], "Hf9": [-0.85, 3.35, 0.44], "Si188": [-0.01, -1.58, -3.14], "Hf14": [-0.73, -2.16, 2.74], "O99": [2.6, 0.79, 2.34], "Hf20": [-1.56, 1.12, 3.08], "O217": [-2.63, 2.52, -0.58], "Hf7": [3.64, 1.26, 0.63]}}, "change of HSE06's formation energy in a cell of twice the area, eV": -0.08, "higher_forms_without_the_electronic_search": {"r²SCAN": [{"eV_higher": 0.23, "net_spin_moment_mu_B": 0, "new_bonds_angstrom": {"O120–W268": 2.11, "O126–W268": 1.94, "O131–W268": 1.78, "O137–W268": 2.33, "O139–Si180": 1.73, "O203–W268": 1.82, "O209–W268": 1.84}, "broken_bonds_angstrom": {"Si180–O209": 2.47}}]}}, {"charge": "+1", "formation_energy_eV": {"HSE06": 2.58, "HISS": 2.1, "r²SCAN": 3.31}, "in_HSE06": {"net_spin_moment_mu_B": 1, "atoms": [{"atom": "W268", "bonds_angstrom": {"O131": 1.862, "O203": 1.87, "O126": 1.939, "O209": 2.121, "O120": 2.126, "O101": 2.248, "O137": 2.264}, "iao_charge": 1.88}], "new_bonds_angstrom": {"O101–W268": 2.25, "O120–W268": 2.13, "O126–W268": 1.94, "O131–W268": 1.86, "O137–W268": 2.26, "O203–W268": 1.87, "O209–W268": 2.12}, "largest_move_of_a_host_atom_angstrom": {"within 5 Å": 0.42, "beyond": 0.12}, "hirshfeld_spins": {"W268": 0.74}, "hyperfine_couplings_MHz": [{"atom": "W268", "isotope": "W-183", "isotropic": -153.0, "principal_values": [-216.0, -148.9, -94.2]}, {"atom": "O131", "isotope": "O-17", "isotropic": 2.6, "principal_values": [-18.5, 11.7, 14.7]}, {"atom": "O126", "isotope": "O-17", "isotropic": 0.7, "principal_values": [-11.7, 4.9, 8.8]}, {"atom": "O203", "isotope": "O-17", "isotropic": 4.4, "principal_values": [-3.1, 6.5, 9.7]}], "localised_orbitals": [{"eV": 2.37, "spin": "up", "filling": 1.0, "share_on_the_near_atoms": 0.95, "largest_shares": {"W268": 0.56, "O131": 0.12}}, {"eV": 4.34, "spin": "up", "filling": 0.0, "share_on_the_near_atoms": 0.92, "largest_shares": {"W268": 0.55, "O126": 0.1}}, {"eV": 4.7, "spin": "down", "filling": 0.0, "share_on_the_near_atoms": 0.9, "largest_shares": {"W268": 0.54, "O126": 0.09}}, {"eV": 5.11, "spin": "up", "filling": 0.0, "share_on_the_near_atoms": 0.9, "largest_shares": {"W268": 0.49}}], "included_correction_for_periodic_images_eV": 0.05, "near_atoms_angstrom": {"W268": [0.04, -0.03, 0.02], "O203": [0.18, -0.59, -1.76], "O131": [1.87, 0.3, -0.05], "O126": [0.36, -1.83, 0.68], "O209": [-0.38, 1.8, -0.96], "O120": [0.03, 1.52, 1.47], "O137": [-2.05, -0.05, -0.84], "O101": [-1.47, -0.49, 1.62], "Si180": [-1.9, 1.45, -1.5], "Si188": [-0.02, -1.58, -3.0], "Hf10": [-3.18, -1.22, 0.52], "Hf9": [-0.85, 3.32, 0.48], "Hf14": [-0.65, -2.18, 2.65], "Hf20": [-1.5, 1.16, 3.07], "O217": [-2.67, 2.54, -0.55], "O99": [2.69, 0.82, 2.46], "Hf7": [3.5, 1.17, 0.59]}}, "change of HSE06's formation energy in a cell of twice the area, eV": -0.01, "higher_forms_without_the_electronic_search": {"r²SCAN": [{"eV_higher": 0.07, "net_spin_moment_mu_B": 1, "new_bonds_angstrom": {"O120–W268": 2.21, "O126–W268": 1.85, "O131–W268": 1.85, "O137–W268": 2.31, "O203–W268": 1.88, "O209–W268": 2.06}}]}}, {"charge": "0", "formation_energy_eV": {"HSE06": 6.33, "HISS": 6.32, "r²SCAN": 6.39}, "in_HSE06": {"net_spin_moment_mu_B": 2, "atoms": [{"atom": "W268", "bonds_angstrom": {"O203": 1.92, "O131": 1.924, "O126": 2.07, "O209": 2.104, "O120": 2.221, "O137": 2.266, "O101": 2.27}, "iao_charge": 1.63}], "new_bonds_angstrom": {"O101–W268": 2.27, "O120–W268": 2.22, "O126–W268": 2.07, "O131–W268": 1.92, "O137–W268": 2.27, "O203–W268": 1.92, "O209–W268": 2.1}, "largest_move_of_a_host_atom_angstrom": {"within 5 Å": 0.38, "beyond": 0.1}, "hirshfeld_spins": {"W268": 1.49}, "hyperfine_couplings_MHz": [{"atom": "W268", "isotope": "W-183", "isotropic": -151.7, "principal_values": [-173.6, -149.0, -132.5]}, {"atom": "O203", "isotope": "O-17", "isotropic": -2.6, "principal_values": [-10.0, -0.1, 2.3]}, {"atom": "O131", "isotope": "O-17", "isotropic": 1.7, "principal_values": [-3.9, 2.4, 6.6]}, {"atom": "O126", "isotope": "O-17", "isotropic": 1.1, "principal_values": [-4.5, 1.4, 6.3]}], "localised_orbitals": [{"eV": 3.13, "spin": "up", "filling": 1.0, "share_on_the_near_atoms": 0.95, "largest_shares": {"W268": 0.59, "O131": 0.11}}, {"eV": 3.26, "spin": "up", "filling": 1.0, "share_on_the_near_atoms": 0.95, "largest_shares": {"W268": 0.59}}, {"eV": 5.97, "spin": "up", "filling": 0.0, "share_on_the_near_atoms": 0.44, "largest_shares": {"W268": 0.23, "Hf7": 0.04}}], "included_correction_for_periodic_images_eV": 0.0, "near_atoms_angstrom": {"W268": [0.0, 0.0, 0.0], "O203": [0.18, -0.67, -1.79], "O131": [1.9, 0.31, -0.09], "O126": [0.35, -1.91, 0.71], "O209": [-0.39, 1.84, -0.95], "O120": [0.01, 1.6, 1.54], "O137": [-2.09, -0.03, -0.87], "O101": [-1.5, -0.47, 1.64], "Si180": [-1.9, 1.46, -1.49], "Hf10": [-3.16, -1.21, 0.51], "Si188": [-0.02, -1.62, -3.02], "Hf14": [-0.61, -2.17, 2.6], "Hf9": [-0.85, 3.32, 0.5], "Hf20": [-1.49, 1.17, 3.07], "Hf7": [3.47, 1.16, 0.57], "O217": [-2.68, 2.55, -0.54], "O99": [2.68, 0.83, 2.47]}}, "change of HSE06's formation energy in a cell of twice the area, eV": 0.0, "higher_forms_without_the_electronic_search": {"r²SCAN": [{"eV_higher": 0.64, "net_spin_moment_mu_B": 2, "new_bonds_angstrom": {"Hf2–O230": 2.65, "O126–W268": 1.95, "O131–W268": 1.86, "O143–W268": 2.23, "O203–W268": 1.88, "O209–W268": 2.23}}, {"eV_higher": 0.82, "net_spin_moment_mu_B": 0, "new_bonds_angstrom": {"O101–W268": 2.26, "O120–W268": 2.2, "O126–W268": 2.02, "O131–W268": 1.94, "O137–W268": 2.29, "O203–W268": 1.87, "O209–W268": 2.17}}, {"eV_higher": 0.93, "net_spin_moment_mu_B": 2, "new_bonds_angstrom": {"Hf2–O131": 2.05, "O101–W268": 2.17, "O120–W268": 2.13, "O126–W268": 1.97, "O137–W268": 2.07, "O203–W268": 1.92, "O209–W268": 2.14}}, {"eV_higher": 1.08, "net_spin_moment_mu_B": 0, "new_bonds_angstrom": {"O120–W268": 2.23, "O126–W268": 2.08, "O131–W268": 1.77, "O203–W268": 1.93, "O209–W268": 2.02}}]}}, {"charge": "−1", "formation_energy_eV": {"HSE06": 11.46, "HISS": 12.07, "r²SCAN": 10.8}, "in_HSE06": {"net_spin_moment_mu_B": 3, "atoms": [{"atom": "W268", "bonds_angstrom": {"O203": 1.961, "O131": 1.983, "O209": 2.121, "O126": 2.14, "O137": 2.316, "O120": 2.333}, "iao_charge": 1.33}], "new_bonds_angstrom": {"O120–W268": 2.33, "O126–W268": 2.14, "O131–W268": 1.98, "O137–W268": 2.32, "O203–W268": 1.96, "O209–W268": 2.12}, "largest_move_of_a_host_atom_angstrom": {"within 5 Å": 0.19, "beyond": 0.04}, "hirshfeld_spins": {"W268": 2.3}, "hyperfine_couplings_MHz": [{"atom": "W268", "isotope": "W-183", "isotropic": -148.4, "principal_values": [-151.2, -149.2, -144.9]}, {"atom": "O131", "isotope": "O-17", "isotropic": 3.6, "principal_values": [0.5, 3.2, 7.1]}, {"atom": "O209", "isotope": "O-17", "isotropic": 1.5, "principal_values": [-1.8, 1.7, 4.5]}, {"atom": "O126", "isotope": "O-17", "isotropic": 1.0, "principal_values": [-1.1, 0.0, 4.0]}], "localised_orbitals": [{"eV": 4.25, "spin": "up", "filling": 1.0, "share_on_the_near_atoms": 0.96, "largest_shares": {"W268": 0.63}}, {"eV": 4.42, "spin": "up", "filling": 1.0, "share_on_the_near_atoms": 0.97, "largest_shares": {"W268": 0.65}}, {"eV": 4.48, "spin": "up", "filling": 1.0, "share_on_the_near_atoms": 0.97, "largest_shares": {"W268": 0.65}}], "included_correction_for_periodic_images_eV": 0.07, "near_atoms_angstrom": {"W268": [0.19, 0.05, -0.2], "O126": [0.33, -1.88, 0.71], "O203": [0.18, -0.56, -2.06], "O131": [2.16, 0.23, -0.26], "O137": [-2.04, -0.01, -0.82], "O209": [-0.36, 1.93, -1.02], "O120": [-0.03, 1.59, 1.54], "O101": [-1.74, -0.55, 1.88], "Si180": [-1.86, 1.46, -1.49], "Hf10": [-3.12, -1.19, 0.52], "Hf14": [-0.62, -2.14, 2.59], "Hf9": [-0.86, 3.31, 0.49], "Si188": [-0.06, -1.63, -3.15], "Hf20": [-1.51, 1.15, 3.07], "O99": [2.64, 0.82, 2.45], "O217": [-2.67, 2.53, -0.55], "Hf7": [3.52, 1.19, 0.58]}}, "change of HSE06's formation energy in a cell of twice the area, eV": -0.01, "higher_forms_without_the_electronic_search": {"r²SCAN": [{"eV_higher": 0.29, "net_spin_moment_mu_B": 1, "new_bonds_angstrom": {"O101–W268": 2.26, "O120–W268": 2.27, "O126–W268": 2.11, "O131–W268": 2.0, "O137–W268": 2.23, "O203–W268": 1.94, "O209–W268": 2.15}}, {"eV_higher": 0.53, "net_spin_moment_mu_B": 1, "new_bonds_angstrom": {"Hf7–O203": 2.13, "Hf18–O131": 2.21, "O126–W268": 1.94, "O131–W268": 1.98, "Si188–W268": 2.61, "O203–W268": 1.82, "O209–W268": 1.96}, "broken_bonds_angstrom": {"Si188–O203": 3.45}}]}}, {"charge": "−2", "formation_energy_eV": {"HSE06": 16.86, "HISS": 18.43, "r²SCAN": 15.17}, "in_HSE06": {"net_spin_moment_mu_B": 2, "atoms": [{"atom": "W268", "bonds_angstrom": {"O203": 1.871, "O131": 2.016, "O209": 2.021, "O126": 2.079, "Si188": 2.578}, "iao_charge": 1.38}, {"atom": "Si188", "bonds_angstrom": {"O262": 1.647, "O134": 1.675, "O132": 1.68, "W268": 2.578}, "bond_angles_degrees": [93.7, 99.7, 101.5, 110.0, 118.7, 131.2], "iao_charge": 1.17, "iao_charge_in_the_clean_stack": 1.82}, {"atom": "O203", "bonds_angstrom": {"W268": 1.871, "Hf7": 2.047}, "bond_angles_degrees": [105.4], "iao_charge": -0.7, "iao_charge_in_the_clean_stack": -0.83}], "new_bonds_angstrom": {"Hf7–O203": 2.05, "Hf18–O131": 2.13, "O126–W268": 2.08, "O131–W268": 2.02, "Si188–W268": 2.58, "O203–W268": 1.87, "O209–W268": 2.02}, "broken_bonds_angstrom": {"Si188–O203": 3.41}, "largest_move_of_a_host_atom_angstrom": {"within 5 Å": 2.64, "beyond": 0.24}, "hirshfeld_spins": {"W268": 1.5}, "hyperfine_couplings_MHz": [{"atom": "Si188", "isotope": "Si-29", "isotropic": 48.1, "principal_values": [45.1, 47.2, 52.0]}, {"atom": "W268", "isotope": "W-183", "isotropic": 21.2, "principal_values": [6.2, 7.4, 49.9]}, {"atom": "O203", "isotope": "O-17", "isotropic": -7.2, "principal_values": [-25.4, -0.2, 3.9]}, {"atom": "O131", "isotope": "O-17", "isotropic": -5.7, "principal_values": [-8.9, -6.5, -1.8]}], "localised_orbitals": [{"eV": 1.54, "spin": "up", "filling": 1.0, "share_on_the_near_atoms": 0.9, "largest_shares": {"Si188": 0.28, "W268": 0.2, "O131": 0.14, "O132": 0.06}}, {"eV": 1.93, "spin": "down", "filling": 1.0, "share_on_the_near_atoms": 0.93, "largest_shares": {"Si188": 0.37, "W268": 0.2, "O131": 0.07, "O132": 0.06}}, {"eV": 3.69, "spin": "up", "filling": 1.0, "share_on_the_near_atoms": 0.95, "largest_shares": {"W268": 0.59}}, {"eV": 3.9, "spin": "up", "filling": 1.0, "share_on_the_near_atoms": 0.96, "largest_shares": {"W268": 0.58, "O203": 0.1}}, {"eV": 6.41, "spin": "up", "filling": 0.0, "share_on_the_near_atoms": 0.73, "largest_shares": {"W268": 0.4, "O203": 0.08, "Hf7": 0.07}}, {"eV": 6.53, "spin": "down", "filling": 0.0, "share_on_the_near_atoms": 0.51, "largest_shares": {"W268": 0.26, "Si188": 0.04}}], "included_correction_for_periodic_images_eV": 0.2, "near_atoms_angstrom": {"W268": [0.83, -0.22, -0.48], "O209": [-0.3, 1.41, -0.89], "O126": [0.25, -1.97, 0.49], "O120": [0.02, 1.71, 1.67], "O131": [2.11, -0.44, 1.05], "O101": [-1.64, -0.52, 1.79], "O137": [-2.26, -0.23, -1.04], "Si180": [-1.83, 1.25, -1.48], "O203": [2.42, 0.52, -1.11], "Si188": [0.09, -1.45, -2.62], "Hf9": [-0.82, 3.22, 0.52], "Hf10": [-3.09, -1.23, 0.52], "Hf14": [-0.62, -2.15, 2.54], "O217": [-2.53, 2.41, -0.55], "Hf20": [-1.46, 1.14, 3.06], "Hf7": [3.47, 1.06, 0.57], "O134": [0.95, -2.89, -2.49], "O262": [-1.37, -2.05, -3.09], "O99": [2.97, 1.04, 2.69], "O132": [0.4, -0.74, -4.11]}}, "change of HSE06's formation energy in a cell of twice the area, eV": -0.05, "higher_forms_without_the_electronic_search": {"HSE06": [{"eV_higher": 0.1, "net_spin_moment_mu_B": 2, "new_bonds_angstrom": {"Hf2–O131": 2.16, "O120–W268": 2.26, "O126–W268": 2.18, "O131–W268": 2.15, "O203–W268": 1.99, "O209–W268": 2.04}}], "r²SCAN": [{"eV_higher": 0.19, "net_spin_moment_mu_B": 2, "new_bonds_angstrom": {"Hf2–O131": 2.17, "O120–W268": 2.25, "O126–W268": 2.18, "O131–W268": 2.15, "O203–W268": 1.99, "O209–W268": 2.05}}, {"eV_higher": 0.46, "net_spin_moment_mu_B": 2, "new_bonds_angstrom": {"Hf18–O131": 2.12, "O120–W268": 2.25, "O126–W268": 2.23, "O131–W268": 1.98, "O203–W268": 1.94, "O209–W268": 2.1}}, {"eV_higher": 0.53, "net_spin_moment_mu_B": 0, "new_bonds_angstrom": {"Hf18–O131": 2.17, "O120–W268": 2.24, "O126–W268": 2.28, "O131–W268": 1.88, "O203–W268": 1.95, "O209–W268": 2.06}}, {"eV_higher": 0.71, "net_spin_moment_mu_B": 0, "new_bonds_angstrom": {"Hf2–O131": 2.26, "O120–W268": 2.19, "O126–W268": 2.21, "O131–W268": 1.99, "O203–W268": 1.99, "O209–W268": 2.08}}, {"eV_higher": 1.02, "net_spin_moment_mu_B": 0, "new_bonds_angstrom": {"O101–W268": 2.29, "O120–W268": 2.23, "O126–W268": 2.1, "O131–W268": 2.01, "O137–W268": 2.27, "O203–W268": 1.99, "O209–W268": 2.18}}]}}, {"charge": "−3", "formation_energy_eV": {"HSE06": 22.61, "HISS": 24.83, "r²SCAN": 20.17}, "in_HSE06": {"net_spin_moment_mu_B": 3, "atoms": [{"atom": "W268", "bonds_angstrom": {"O203": 2.001, "O131": 2.007, "O126": 2.148, "O209": 2.171, "Si188": 2.561}, "iao_charge": 1.14}, {"atom": "Si188", "bonds_angstrom": {"O262": 1.657, "O134": 1.685, "O132": 1.697, "W268": 2.561}, "bond_angles_degrees": [92.5, 98.9, 101.7, 107.1, 120.2, 133.1], "iao_charge": 1.1, "iao_charge_in_the_clean_stack": 1.82}, {"atom": "O203", "bonds_angstrom": {"Hf7": 1.938, "W268": 2.001}, "bond_angles_degrees": [104.1], "iao_charge": -0.76, "iao_charge_in_the_clean_stack": -0.83}], "new_bonds_angstrom": {"Hf7–O203": 1.94, "Hf18–O131": 2.12, "O126–W268": 2.15, "O131–W268": 2.01, "Si188–W268": 2.56, "O203–W268": 2.0, "O209–W268": 2.17}, "broken_bonds_angstrom": {"Si188–O203": 3.6}, "largest_move_of_a_host_atom_angstrom": {"within 5 Å": 2.77, "beyond": 0.21}, "hirshfeld_spins": {"W268": 2.27}, "hyperfine_couplings_MHz": [{"atom": "Si188", "isotope": "Si-29", "isotropic": 47.2, "principal_values": [44.9, 46.6, 50.3]}, {"atom": "W268", "isotope": "W-183", "isotropic": 34.4, "principal_values": [25.9, 32.4, 44.8]}, {"atom": "O203", "isotope": "O-17", "isotropic": -2.9, "principal_values": [-8.9, -3.4, 3.6]}, {"atom": "O209", "isotope": "O-17", "isotropic": 1.3, "principal_values": [-1.4, 0.3, 4.9]}], "localised_orbitals": [{"eV": 2.5, "spin": "down", "filling": 1.0, "share_on_the_near_atoms": 0.88, "largest_shares": {"Si188": 0.41, "W268": 0.19, "O134": 0.07, "O132": 0.07}}, {"eV": 4.4, "spin": "up", "filling": 1.0, "share_on_the_near_atoms": 0.94, "largest_shares": {"W268": 0.63}}, {"eV": 4.58, "spin": "up", "filling": 1.0, "share_on_the_near_atoms": 0.96, "largest_shares": {"W268": 0.6, "O203": 0.11}}, {"eV": 5.1, "spin": "up", "filling": 1.0, "share_on_the_near_atoms": 0.95, "largest_shares": {"W268": 0.62, "O203": 0.1}}], "included_correction_for_periodic_images_eV": 0.49, "near_atoms_angstrom": {"W268": [0.85, -0.28, -0.51], "O209": [-0.28, 1.53, -0.91], "O126": [0.2, -2.04, 0.55], "O120": [0.03, 1.7, 1.67], "O131": [2.17, -0.51, 0.99], "O101": [-1.66, -0.52, 1.82], "O137": [-2.31, -0.2, -1.06], "Si180": [-1.79, 1.26, -1.46], "O203": [2.43, 0.78, -1.11], "Si188": [0.06, -1.44, -2.65], "Hf9": [-0.8, 3.18, 0.48], "Hf10": [-3.08, -1.22, 0.51], "Hf14": [-0.61, -2.16, 2.51], "O217": [-2.55, 2.41, -0.57], "Hf20": [-1.46, 1.14, 3.05], "Hf7": [3.44, 1.09, 0.52], "O134": [0.92, -2.89, -2.59], "O262": [-1.41, -2.04, -3.14], "O99": [2.92, 1.03, 2.66], "O132": [0.37, -0.74, -4.16]}}, "change of HSE06's formation energy in a cell of twice the area, eV": -0.1}], "to_add_to_HSE06's_formation_energies_eV": {"with Hf from monoclinic HfO₂ that is in equilibrium with the element O": -10.91}, "charges_tried_and_not_held": {"HSE06": {"−4": "an electron lay in the stack's own empty states, wholly or in part"}, "r²SCAN": {"+4": "the charge or a change of bonds went elsewhere in the stack", "+3": "a hole lay in the stack's own filled states, wholly or in part", "−4": "an electron lay in the stack's own empty states, wholly or in part"}}, "agreement_of_the_functionals": {"formation_energies_of_one_sign": "5 of 6"}, "run_times": ["r²SCAN relaxation in our DFT code (267 atoms): 128 s on 16 vCPUs (AMD EPYC).", "search of the defect's forms with the learned potential PET-MAD, 2 runs (267 atoms): 207 to 243 s each on 16 vCPUs (AMD EPYC, Intel Xeon).", "r²SCAN single point with a search for lower states in our DFT code (267 atoms): 174 s on 32 vCPUs (AMD EPYC).", "r²SCAN rough single points on the proposed forms in our DFT code, 4 runs (267 atoms): 199 to 391 s each on 16 vCPUs (AMD EPYC 9755, Intel Xeon 6975P-C).", "r²SCAN relaxation in our DFT code, 40 runs (267 atoms): 14 to 82 s each on one H100.", "relaxations with a learned potential, and not DFT, 10 runs (267 atoms): 8 to 21 s each on one shared H100.", "r²SCAN single point with a search for lower states in our DFT code, 7 runs (267 atoms): 21 to 33 s each on one H100.", "HSE06 relaxation in our DFT code (267 atoms): 445 s on 32 vCPUs (AMD EPYC).", "HSE06 single point with a search for lower states in our DFT code (267 atoms): 61 s on one H200.", "HSE06 relaxation in our DFT code, 15 runs (267 to 534 atoms): 33 to 220 s each on one H100.", "HSE06 single point with a search for lower states in our DFT code, 13 runs (267 atoms): 66 to 211 s each on one H100.", "HISS single point with a search for lower states in our DFT code, 6 runs (267 atoms): 95 to 158 s each on one H100.", "HISS single point with a search for lower states in our DFT code (267 atoms): 89 s on one H200.", "TASK single point with a search for lower states in our DFT code, 6 runs (267 atoms): 19 to 33 s each on one H100.", "TASK single point with a search for lower states in our DFT code (267 atoms): 20 s on one H200."]}